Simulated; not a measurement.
{"formula": "Ni4Pd2O9", "space_group": "P-3c1", "property": "orbital make-up of the electronic states", "method": {"name": "r²SCAN+U (U = 2.4 eV on Ni), with Löwdin's projections of the states", "program": "our DFT code", "known_error": "In our tests on eleven compounds of Cr to Ni, VASP's U, which acts on other orbitals than our DFT code's, gave the d states 1 to 9 points more of the valence edge, in one made the lowest empty state another band's, and moved the d states' centre up by up to 0.4 eV and the anion's p down by up to 0.6 in the five where those were compared, while another choice of orbitals often changes a share by 10 to 60% of itself."}, "notes": ["Our DFT code projects the states on free atoms' orbitals, made orthogonal by Löwdin's method, and our own script averages over energy, so counts and shares are approximate.", "A shell's centre is the mean energy of the middle 80% of its filled states, over all its element's atoms, and its marks are the means around their 10% and 90% points. Its count includes its share of the bonds, so a formally empty shell has one too.", "What a shell has below the lowest energy that is counted, as in the 2s bands of N, O and F, is left out, so its count can be short.", "Energies are from the Fermi level, and states are counted down to −12 eV. A shell may have gaps between its marks, so its centre is a mean and needn't be a level. Weight in a distant band can pull a mark far out, and the centre too.", "The U lowers the filled states of the shell that it acts on and raises the empty ones, so these figures depend on its size.", "Densities of states are of both spins, and are converged to about 5%, except beside narrow peaks and in dips. Those at the Fermi level are averaged over about 0.1 eV, so beside a steep edge they take in its tail.", "The rest of the states lies in shells that aren't named, such as most elements' outer s, or in no orbital, as between the atoms. Most metals' empty p shells aren't projected on, so their neighbours' counts and shares take in part of that weight.", "The remaining notes are on the crystal's structure and ground state.", "r²SCAN+U can choose the wrong magnetic order, or give one to a crystal that really has none."], "caution": "The crystal's structure or ground state is in some doubt; see the notes after the results.", "structure": {"cell": {"a": 5.017, "c": 13.597}, "sites": [["Ni", "4d", "1/3", "2/3", 0.013], ["Ni", "4d", "1/3", "2/3", 0.3176], ["Pd", "4c", 0, 0, 0.1499], ["O", "6f", 0.301, 0, 0.25], ["O", "12g", 0.0235, 0.3646, 0.9181]], "relaxed_in": "r²SCAN+U (U = 2.4 eV on Ni)", "starting_structure": "a calculated one from the Alexandria database"}, "values": {"filled_shells": {"Ni 3d": {"electrons_per_atom": 8.1, "centre_eV": -3.38, "lower_mark_eV": -6.2, "upper_mark_eV": -1.5}, "Pd 4d": {"electrons_per_atom": 7.9, "centre_eV": -4.28, "lower_mark_eV": -7.0, "upper_mark_eV": -1.4}, "O 2p": {"electrons_per_atom": 5.0, "centre_eV": -3.9, "lower_mark_eV": -6.9, "upper_mark_eV": -1.1}}, "states_at_the_fermi_level_per_eV_per_atom": 0.24, "mean_states_per_eV_per_atom_in_ranges_from_the_fermi_level": {"−1.5 to 0 eV": 0.54, "−0.3 to 0 eV": 0.31, "0 to 0.3 eV": 0.36, "0 to 1.5 eV": 0.21}, "shares_at_the_fermi_level_percent": {"O 2p": 64, "Ni 3d": 25, "Pd 4d": 8, "the rest": 3}, "states_at_the_fermi_level_per_eV_per_atom_of_its_element": {"Ni 3d": 0.23, "Pd 4d": 0.15, "O 2p": 0.26}}, "ground_state": {"method": "r²SCAN+U", "program": "our DFT code", "energy_above_hull_meV_per_atom": 40, "magnetic_order": "ferromagnetic", "kind_of_order_is_decided_in_this_method": false}, "notes_on_the_results": {"notes": ["Within 1.5 eV of the Fermi level the density of states, per eV and atom and averaged over about 0.1 eV, is highest (1.21) at the lower end of that range. Unaveraged, it is under 0.002, as in a gap or a very light band, from about +0.42 to +1.07 eV.", "The remaining notes are on the crystal's structure and ground state.", "The magnetic order is undecided, since the lowest states are too close to rank with confidence.", "The Ni ions lie on a symmetry axis and, by a rough count from the net moment, may have their d level partly filled, and no run started from a Jahn–Teller distortion that alternates from ion to ion. So r²SCAN+U could have missed a gap that needs such a distortion, or an order of the orbitals or charges.", "The electrons with a U may settle in several states, and this is the lowest that a search found in this cell.", "The ground state's Fermi level lies about 0.4 eV below a gap of about 0.7 eV, with 4 holes between them for every 30 atoms.", "The crystal comes out as a metal with its U, which suits insulators: a U favours moments, and an order of charges or orbitals that would open a gap can be missed."]}, "run_times": {"this_property": ["Our DFT code, r²SCAN+U single point with density of states (30 atoms, 192 k-points, 1,125-point k-mesh for the density of states, spin-polarised): 3.0 min on 16 vCPUs (Intel Xeon)."]}}